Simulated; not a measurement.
{"material": "amorphous SiO₂/largely crystalline HfO₂ with an oxide layer of 50% Cs and 50% Sc", "family": "dipole layers between amorphous silica and largely crystalline hafnia", "design": {"dopant": "Cs", "codopant": "Sc", "share": 50}, "added_cations_1e14_per_cm2": {"Cs": 3.63, "Sc": 3.63}, "method": "Learned potentials made this structure. NEP89 quenched the two films, and PET-MAD relaxed them, and then, with every mass set to 25 u, melted the middle of the stack at 5000 K, held it at 3200 K for 4.5 ps, cooled it to 1400 K in 9 ps and then to 100 K, and relaxed it. r²SCAN at 500 eV (PAW, Γ point, dipole correction) then relaxed it for up to 12 steps, towards 0.12 eV/Å. Atoms tagged 0 stayed where the potentials put them, and those tagged 2 moved as one body. The undoped stacks' and crystalline oxides' values were calculated beforehand in the DFT code, with the same PAW files. A threshold shift is the vacuum step of a blank, which is the same stack with a layer of HfO₂, less this stack's.", "check_against_measurements": "This method missed its check: for six elements, differences between mean shifts were 0.32 V off, where 0.25 was allowed and predicting no change gives 0.44. That supports a large change's direction, and not its size. The other quantities are unchecked. No measured shift was compared for Cs. Measured with Sc alone, in other stacks: −0.05 V for a whole film of its oxide, with fixed charge taken out (Adachi et al., ECS Transactions 11(4), 157, 2007).", "limits": "There is no silicon channel, gate metal or fixed charge, and the layer was put at the interface by hand. The potentials have no explicit long-range electrostatics. PET-MAD's energies favour large dipoles more than r²SCAN's do, so it probably exaggerates differences between layers. The slab's free faces can set its gap. The melt's height is fixed by an assumed volume for each oxide, which the added thickness mostly repeats.", "note": "This is one small glass. Its step scatters from glass to glass by 0.6 to 1.2 V, depending on the layer, so only the mean of many is a prediction. A state's shares are as the DFT code divides it among the atoms, and another division would give other shares.", "zero_of_the_shifts": "The blank only adds HfO₂ to HfO₂, which should shift nothing, yet its vacuum step lies 0.26 ± 0.05 V from that of the stack with no layer, for an unknown cause. So the zero of these shifts is unsure by about that much, and those from the blank were mostly more negative than the measured ones.", "threshold_shift_of_all_cells_V": {"mean": -1.004, "standard_error": 0.094, "cells": 127, "mean_from_the_stack_with_no_layer": -0.738}, "r2SCAN": {"vacuum_step_hafnia_less_silica_eV": -1.273, "slab_gap_eV": 3.73, "highest_filled_state_shares": {"O": 0.91, "Si": 0.05, "Hf": 0.0, "Cs": 0.04, "Sc": 0.0}, "lowest_empty_state_shares": {"O": 0.56, "Si": 0.01, "Hf": 0.32, "Cs": 0.03, "Sc": 0.08}, "threshold_shift_V": -0.141, "largest_force_left_eV_per_angstrom": 0.145, "dopants": {"Cs": {"effective_coordination_number": 6.85, "oxygen_bond_angstrom": 3.119, "share_of_its_oxygens_on_Si": 0.7, "share_of_its_oxygens_on_Hf": 0.33}, "Sc": {"effective_coordination_number": 4.48, "oxygen_bond_angstrom": 2.043, "share_of_its_oxygens_on_Si": 0.56, "share_of_its_oxygens_on_Hf": 0.44}}, "Si_O_Si_bridges": 42, "oxygens_on_one_Si": 12, "O_O_bonds": 0}, "structure_from_the_learned_potentials": {"cell_angstrom": [10.5, 10.5, 30.0], "elements": "O O O O O Si Si O Si Si Si O Si Si O O O Si O Si Si O O Si Si Si O O O O O Si O O O O O O O O Si O O O Si O O O O O O O O Si O O O Si Si O Si Si Si O Si O Si O O O O O Hf O O O Hf O Hf O O O O O O O Hf O O O Hf Hf O O O O Hf O O O O O O Hf Hf O Hf O Hf O O Hf O O Hf Hf O O Hf O Hf O Hf O Hf O Hf O O Hf O Hf O O Hf O O O O O O O Hf Hf O Cs Sc Cs O O Cs Sc Sc O Cs O O O Sc O", "tags": "1010110000001111001011010011000100110011101000010101110010110100101101102112222212121122122122212121111111122221112221122112111222121212212112111111111111111111", "positions_angstrom": [[0.018, 6.38, 11.052], [6.463, 9.793, 5.478], [8.403, 6.114, 12.411], [7.145, 3.904, 5.859], [5.938, 5.642, 12.902], [9.232, 0.697, 9.223], [5.062, 9.721, 6.316], [4.737, 3.018, 6.402], [2.286, 0.317, 6.396], [1.471, 7.931, 7.665], [6.609, 5.971, 8.751], [3.157, 4.156, 8.132], [9.931, 4.134, 14.475], [9.564, 5.274, 11.711], [1.298, 7.972, 9.275], [0.154, 5.433, 15.064], [5.326, 6.929, 8.377], [5.747, 4.28, 6.594], [0.077, 2.7, 14.841], [3.699, 2.698, 7.592], [1.403, 6.965, 10.525], [8.328, 4.146, 14.839], [3.79, 0.089, 5.76], [2.164, 9.247, 15.236], [8.681, 3.822, 6.427], [6.807, 9.943, 8.745], [9.532, 10.02, 10.204], [4.344, 8.248, 11.674], [4.597, 8.189, 6.206], [6.177, 4.528, 8.145], [0.676, 4.201, 8.771], [4.167, 2.593, 10.348], [8.748, 3.639, 8.047], [8.982, 10.395, 5.539], [10.133, 4.246, 12.803], [6.763, 6.114, 10.347], [1.889, 9.407, 7.107], [8.011, 6.479, 8.03], [9.833, 2.1, 9.897], [7.59, 0.858, 9.04], [2.165, 4.307, 9.39], [4.516, 2.015, 8.811], [5.549, 10.306, 12.764], [9.978, 0.842, 7.755], [9.97, 1.032, 6.139], [5.452, 10.163, 7.855], [8.366, 7.775, 5.716], [2.527, 3.017, 10.307], [2.732, 6.909, 7.412], [1.86, 7.892, 11.765], [0.962, 0.732, 5.532], [4.844, 3.799, 11.123], [4.277, 1.232, 11.222], [3.185, 7.779, 12.704], [9.45, 2.54, 5.78], [2.49, 1.681, 7.269], [6.836, 8.051, 12.249], [7.912, 9.303, 6.057], [5.734, 9.09, 11.685], [6.262, 9.416, 10.184], [9.066, 6.73, 6.771], [6.886, 6.442, 11.934], [4.341, 6.862, 7.067], [4.889, 5.607, 6.162], [4.51, 1.133, 12.852], [9.337, 5.275, 6.089], [9.749, 3.583, 9.275], [5.286, 2.391, 13.444], [0.046, 7.358, 7.101], [2.366, 5.71, 10.173], [9.031, 4.418, 10.457], [7.828, 9.237, 7.691], [9.807, 9.256, 22.982], [3.454, 4.254, 18.823], [9.87, 0.246, 18.336], [0.42, 0.506, 22.703], [7.139, 7.506, 24.073], [5.987, 2.256, 24.512], [4.548, 2.254, 22.993], [3.179, 9.248, 24.455], [10.104, 7.801, 18.176], [0.735, 5.756, 24.518], [7.18, 0.258, 19.732], [5.988, 5.759, 24.512], [5.761, 4.516, 17.531], [9.555, 5.787, 20.913], [7.14, 4.007, 24.078], [3.178, 5.751, 24.466], [6.44, 7.119, 15.91], [0.421, 4.004, 22.706], [9.804, 2.256, 22.985], [7.967, 7.64, 17.637], [3.142, 0.504, 22.507], [5.668, 4.004, 22.696], [3.179, 2.246, 24.471], [3.059, 1.089, 13.564], [9.806, 5.756, 22.981], [4.809, 2.419, 20.871], [0.736, 2.253, 24.522], [5.268, 4.357, 15.15], [3.253, 2.192, 16.546], [8.256, 5.778, 17.312], [7.469, 3.71, 19.492], [4.251, 0.599, 17.342], [5.495, 3.83, 19.467], [5.171, 9.124, 20.897], [10.291, 7.442, 20.087], [5.669, 7.502, 22.687], [4.55, 5.752, 22.992], [3.145, 7.492, 22.507], [8.426, 2.26, 24.45], [6.188, 7.469, 20.475], [1.158, 8.015, 15.514], [1.589, 6.491, 20.112], [1.888, 7.501, 24.092], [1.886, 4.001, 24.098], [8.395, 4.006, 22.493], [8.682, 8.993, 16.332], [3.896, 4.224, 16.611], [8.395, 0.51, 22.493], [7.136, 0.507, 24.076], [3.759, 10.455, 19.063], [9.073, 0.348, 20.101], [8.426, 9.257, 24.443], [9.166, 3.94, 20.341], [2.68, 4.112, 14.905], [5.281, 0.576, 20.194], [3.143, 3.994, 22.514], [0.736, 9.254, 24.519], [4.552, 9.252, 22.984], [5.658, 9.8, 16.785], [1.888, 0.502, 24.094], [1.226, 0.06, 15.434], [0.423, 7.507, 22.698], [2.149, 4.67, 20.259], [5.988, 9.256, 24.506], [8.427, 5.76, 24.445], [5.394, 1.89, 18.429], [8.397, 7.504, 22.49], [5.8, 7.582, 18.481], [5.266, 5.668, 20.654], [5.666, 0.506, 22.691], [6.96, 5.158, 15.919], [4.854, 7.935, 16.8], [3.248, 9.315, 16.453], [1.739, 0.144, 10.517], [10.425, 9.387, 16.957], [9.524, 8.861, 13.169], [3.492, 6.288, 16.49], [0.542, 3.934, 19.555], [7.824, 1.452, 16.491], [1.965, 2.069, 14.944], [4.557, 4.323, 13.191], [3.198, 6.307, 13.35], [7.812, 2.1, 12.148], [8.04, 7.669, 19.712], [9.648, 2.104, 20.872], [10.028, 9.258, 20.864], [1.968, 6.093, 15.044], [3.002, 8.896, 13.874]]}, "structure_after_r2SCAN": {"cell_angstrom": [10.5, 10.5, 30.0], "elements": "O O O O O Si Si O Si Si Si O Si Si O O O Si O Si Si O O Si Si Si O O O O O Si O O O O O O O O Si O O O Si O O O O O O O O Si O O O Si Si O Si Si Si O Si O Si O O O O O Hf O O O Hf O Hf O O O O O O O Hf O O O Hf Hf O O O O Hf O O O O O O Hf Hf O Hf O Hf O O Hf O O Hf Hf O O Hf O Hf O Hf O Hf O Hf O O Hf O Hf O O Hf O O O O O O O Hf Hf O Cs Sc Cs O O Cs Sc Sc O Cs O O O Sc O", "tags": "1010110000001111001011010011000100110011101000010101110010110100101101102112222212121122122122212121111111122221112221122112111222121212212112111111111111111111", "positions_angstrom": [[0.066, 6.437, 11.092], [6.463, 9.793, 5.478], [8.547, 5.805, 12.512], [7.145, 3.904, 5.859], [6.05, 5.631, 12.87], [9.292, 0.647, 9.234], [5.062, 9.721, 6.316], [4.737, 3.018, 6.402], [2.286, 0.317, 6.396], [1.471, 7.931, 7.665], [6.609, 5.971, 8.751], [3.157, 4.156, 8.132], [10.698, 3.86, 14.293], [9.781, 5.173, 11.705], [1.346, 7.96, 9.29], [0.882, 5.131, 14.992], [5.326, 6.929, 8.377], [5.747, 4.28, 6.594], [0.938, 2.444, 14.52], [3.699, 2.698, 7.592], [1.486, 6.934, 10.516], [9.132, 3.682, 14.752], [3.79, 0.089, 5.76], [2.991, 8.989, 15.273], [8.681, 3.822, 6.427], [6.807, 9.943, 8.745], [9.667, 9.984, 10.201], [4.664, 7.953, 11.652], [4.597, 8.189, 6.206], [6.177, 4.528, 8.145], [0.676, 4.201, 8.771], [4.148, 2.5, 10.357], [8.748, 3.639, 8.047], [8.982, 10.395, 5.539], [10.638, 4.196, 12.655], [6.874, 6.02, 10.339], [1.889, 9.407, 7.107], [8.011, 6.479, 8.03], [9.876, 2.063, 9.892], [7.632, 0.807, 9.122], [2.166, 4.235, 9.392], [4.516, 2.015, 8.811], [5.866, 10.142, 12.614], [9.978, 0.842, 7.755], [9.97, 1.032, 6.139], [5.452, 10.163, 7.855], [8.366, 7.775, 5.716], [2.508, 2.905, 10.27], [2.732, 6.909, 7.412], [2.117, 7.742, 11.759], [0.962, 0.732, 5.532], [4.763, 3.703, 11.192], [4.333, 1.104, 11.18], [3.461, 7.569, 12.658], [9.45, 2.54, 5.78], [2.49, 1.681, 7.269], [7.189, 7.921, 12.18], [7.912, 9.303, 6.057], [6.0, 8.868, 11.618], [6.361, 9.21, 10.096], [9.066, 6.73, 6.771], [7.098, 6.3, 11.92], [4.341, 6.862, 7.067], [4.889, 5.607, 6.162], [4.924, 0.999, 12.71], [9.337, 5.275, 6.089], [9.77, 3.537, 9.257], [5.824, 2.224, 13.168], [0.046, 7.358, 7.101], [2.375, 5.627, 10.181], [9.143, 4.362, 10.489], [7.828, 9.237, 7.691], [11.206, 8.572, 22.974], [4.583, 3.694, 18.856], [10.995, -0.218, 18.471], [1.819, -0.178, 22.694], [8.538, 6.822, 24.064], [7.386, 1.572, 24.504], [5.947, 1.57, 22.984], [4.578, 8.563, 24.446], [11.119, 7.219, 18.19], [2.134, 5.072, 24.51], [8.318, -0.402, 19.767], [7.387, 5.075, 24.504], [6.805, 3.887, 17.478], [10.875, 5.067, 20.915], [8.538, 3.322, 24.07], [4.577, 5.067, 24.458], [7.436, 6.683, 15.867], [1.82, 3.32, 22.697], [11.204, 1.572, 22.976], [9.003, 7.075, 17.669], [4.541, -0.18, 22.499], [7.067, 3.32, 22.688], [4.578, 1.562, 24.463], [3.63, 0.946, 13.669], [11.205, 5.072, 22.972], [6.089, 1.734, 20.855], [2.135, 1.569, 24.514], [6.099, 4.048, 15.082], [4.299, 1.824, 16.55], [9.238, 5.24, 17.218], [8.636, 3.083, 19.466], [5.306, 0.161, 17.234], [6.641, 3.164, 19.431], [6.299, 8.48, 20.881], [11.387, 6.794, 20.071], [7.068, 6.818, 22.678], [5.949, 5.068, 22.983], [4.544, 6.808, 22.498], [9.825, 1.576, 24.442], [7.246, 6.81, 20.395], [2.089, 7.718, 15.727], [2.727, 5.918, 19.965], [3.286, 6.817, 24.083], [3.285, 3.317, 24.09], [9.794, 3.322, 22.485], [9.649, 8.549, 16.492], [4.866, 3.862, 16.634], [9.794, -0.174, 22.484], [8.535, -0.177, 24.067], [4.893, 9.799, 18.896], [10.206, -0.289, 20.227], [9.826, 8.573, 24.434], [10.348, 3.263, 20.33], [3.466, 3.828, 15.07], [6.387, -0.102, 20.103], [4.542, 3.31, 22.506], [2.136, 8.57, 24.511], [5.951, 8.568, 22.976], [6.723, 9.392, 16.667], [3.287, -0.182, 24.085], [2.084, -0.232, 15.718], [1.822, 6.823, 22.689], [3.24, 4.1, 20.229], [7.387, 8.572, 24.497], [9.826, 5.076, 24.436], [6.521, 1.288, 18.402], [9.796, 6.82, 22.482], [6.886, 7.11, 18.428], [6.456, 4.986, 20.642], [7.065, -0.178, 22.682], [7.846, 4.689, 15.886], [5.884, 7.547, 16.742], [4.336, 8.975, 16.174], [1.551, 0.248, 11.376], [11.417, 8.924, 17.11], [9.812, 8.287, 13.597], [4.479, 5.943, 16.566], [1.696, 3.311, 19.44], [8.994, 1.081, 16.72], [2.731, 1.794, 15.145], [4.968, 4.096, 13.219], [3.475, 6.155, 13.426], [8.453, 1.648, 12.44], [9.123, 6.922, 19.765], [10.913, 1.465, 20.878], [11.256, 8.609, 20.848], [2.703, 5.775, 15.243], [3.353, 8.799, 13.717]]}, "run_times": ["melt and quench of 2 cells with the learned potential PET-MAD, 64 runs (160 atoms): 2,066 to 4,854 s each on 4 vCPUs (AMD EPYC, Intel Xeon).", "r²SCAN relaxation, 127 runs (160 atoms): 124 to 1,353 s each on 16 vCPUs (AMD EPYC, Intel Xeon).", "HSE06 single point, 4 runs (160 atoms): 469 to 1,361 s each on 16 vCPUs (AMD EPYC, Intel Xeon)."]}